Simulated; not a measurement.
{"material": "amorphous P₁O₂.₁₄N₀.₂₄ on monolayer WS₂", "family": "amorphous insulators on monolayer channels", "design": {"channel": "WS2", "host": "P", "guest": null, "share": 0.1, "nitrogen": 0.1}, "what": "one periodic stack of amorphous P₁O₂.₁₄N₀.₂₄ and monolayer WS₂, with two interfaces", "formula": "W12H8N9O83P37S24", "method": "A stack is periodic, with one perfect trigonal prismatic sheet of 12 formula units between the two faces of a film of the insulator. The film was melted and quenched alone by the learned potential PET-MAD, with every mass set to 25 u, and four hydrogens on each face, which extra anions balance (two H₂O in an oxide). Restraints kept it within 21 Å, the anions apart, and each hydrogen on an anion near its face. That potential, with D3's dispersion, laid the sheet on the film and set the stack's height. Then r²SCAN+rVV10 relaxed its atoms for up to about eight steps at Γ, and r²SCAN at one other k-point lined up the sheet and the film's middle by the potentials at their atoms. The insulator's edges are medians over 4 cells of the glass alone, which PET-MAD quenched and r²SCAN relaxed. They are from PBE0 with 1/ε∞ of exact exchange, in one snapshot of PET-MAD's zero-point and 300 K vibrations. The sheet is cut from the 2H crystal, as r²SCAN+rVV10 relaxes that. Its edges are the free sheet's in HSE06, each moved as spin–orbit coupling moves r²SCAN's. The code is our DFT code, but for the crystal, the spin–orbit shifts and the glass's ε∞, which are VASP's.", "check_against_measurements": {"summary": "This method failed its check, against 20 barriers for holes by photoemission on MoS₂ and WS₂ of one or more layers. A change of insulator was 1.31 eV off (root mean square), where 0.5 was allowed and predicting no change gives 1.28. The values were 1.0 eV off, and the worst, one each of TiO₂ and ZnO, 2.5 eV. Three changes of channel on silica were 0.95 eV off, against 0.57. Six conduction edges by internal photoemission were from 0.4 eV too low to 1.4 eV too high. These figures are from before hydrogen was tethered to the anions in the melt. The channel's gap, which the barrier for electrons subtracts, is unchecked, as are the density, the permittivity and the bonds.", "properties": {}}, "caveats": ["The barriers rest on the dipoles of the film's faces, which the potential and the assumed amount of hydrogen set, and the standard errors leave that out. The potential feels no long-range field, and nothing keeps a film unpolarised. So a stack's barriers are for the film's middle, between faces whose own can differ by 2 eV. An insulator that is grown on a sheet may meet it quite differently, and its screening of the sheet's gap isn't included.", "A stack has a gap if r²SCAN gives it over 0.3 eV at its one k-point. The others are averaged in, and the mean is unsound if they are the majority.", "By our own rule, a cell is partly crystallised if its cations' strongest Bragg peak is over half a perfect crystal's. Glassy ones have 0.15 to 0.4 of it, and some lie between.", "The hybrid's gaps of these glasses can miss those of real films by about 2 eV either way. Silica's is 9.9 eV against a measured 8.9 (Afanas'ev and Stesmans, 2000).", "The quick quench leaves defects in some films, such as molecules of water, or silicon with under four anions."], "this_stack": {"electron_barrier_ev": null, "hole_barrier_ev": null, "r2scan_gap_at_one_k_point_ev": 0.062}, "mean_of_all_stacks": {"electron_barrier_ev": null, "hole_barrier_ev": null, "percent_with_a_gap": 43.75}, "partly_crystallised": false, "strongest_bragg_peak_of_the_cations": 0.184, "closest_pair_across_without_hydrogen": {"atoms": "S–P", "angstrom": 2.7}, "hydrogens_on_no_anion": 0, "oxygens_with_two_or_more_hydrogens": 3, "quench_ps": 15.6, "structure_from_learned_potential": {"lattice_angstrom": [[10.97, 0.0, 0.0], [-5.485, 9.5, 0.0], [0.0, 0.0, 28.563]], "sites_fractional": [["W", 0.1748, 0.6859, 0.0612], ["S", 0.8424, 0.3534, 0.0065], ["S", 0.8413, 0.3517, 0.1156], ["W", 0.3407, 0.0179, 0.0612], ["S", 0.0078, 0.6862, 0.007], ["S", 0.0077, 0.6857, 0.1161], ["W", 0.1744, 0.185, 0.0608], ["S", 0.8411, 0.8516, 0.0064], ["S", 0.841, 0.8525, 0.1159], ["W", 0.342, 0.5189, 0.0612], ["S", 0.0074, 0.1849, 0.0063], ["S", 0.0078, 0.1851, 0.1155], ["W", 0.5076, 0.8519, 0.0609], ["S", 0.1755, 0.519, 0.0067], ["S", 0.1746, 0.5193, 0.1153], ["W", 0.5083, 0.3517, 0.061], ["S", 0.1738, 0.0178, 0.0062], ["S", 0.1744, 0.0195, 0.1156], ["W", 0.6742, 0.6851, 0.0612], ["S", 0.3412, 0.3518, 0.0064], ["S", 0.3411, 0.3514, 0.1154], ["W", 0.8404, 0.0181, 0.061], ["S", 0.5078, 0.6848, 0.0062], ["S", 0.5076, 0.686, 0.1156], ["W", 0.6741, 0.1847, 0.0608], ["S", 0.3408, 0.8519, 0.0063], ["S", 0.3411, 0.8521, 0.116], ["W", 0.8409, 0.5187, 0.0613], ["S", 0.507, 0.1842, 0.0063], ["S", 0.5077, 0.1848, 0.1157], ["W", 0.0076, 0.8522, 0.0614], ["S", 0.675, 0.5188, 0.0063], ["S", 0.6743, 0.5185, 0.1159], ["W", 0.008, 0.3519, 0.061], ["S", 0.6745, 0.0182, 0.006], ["S", 0.6741, 0.0188, 0.1155], ["P", 0.7881, 0.7732, 0.7232], ["O", 0.8075, 0.6286, 0.5353], ["P", 0.0256, 0.0176, 0.8589], ["O", 0.5667, 0.3343, 0.5372], ["P", 0.9652, 0.2059, 0.806], ["O", 0.1705, 0.9051, 0.2144], ["P", 0.2366, 0.4759, 0.8163], ["P", 0.6545, 0.5325, 0.3331], ["O", 0.9517, 0.5776, 0.3722], ["N", 0.0796, 0.324, 0.5086], ["O", 0.9866, 0.1108, 0.571], ["O", 0.717, 0.4799, 0.6067], ["P", 0.0745, 0.8403, 0.5916], ["N", 0.5867, 0.5242, 0.4634], ["O", 0.0598, 0.0541, 0.4595], ["O", 0.7018, 0.6128, 0.7129], ["O", 0.5669, 0.3722, 0.3473], ["O", 0.8454, 0.7869, 0.7762], ["O", 0.1887, 0.9339, 0.703], ["P", 0.3504, 0.9524, 0.3457], ["O", 0.1925, 0.1134, 0.8596], ["O", 0.599, 0.2398, 0.2784], ["P", 0.2256, 0.9107, 0.7554], ["O", 0.1306, 0.4342, 0.2862], ["N", 0.2439, 0.6319, 0.415], ["O", 0.9332, 0.4311, 0.6584], ["O", 0.2825, 0.5419, 0.767], ["O", 0.4132, 0.8665, 0.3699], ["O", 0.8314, 0.9299, 0.3023], ["P", 0.5666, 0.6391, 0.2515], ["O", 0.1944, 0.3897, 0.2047], ["O", 0.9431, 0.2388, 0.4278], ["O", 0.7465, 0.0285, 0.4987], ["O", 0.9497, 0.1973, 0.7494], ["O", 0.8039, 0.2238, 0.6014], ["O", 0.8817, 0.6097, 0.8239], ["O", 0.9508, 0.2312, 0.2358], ["O", 0.9867, 0.5885, 0.9013], ["P", 0.1419, 0.6409, 0.4505], ["O", 0.2263, 0.2711, 0.3594], ["O", 0.0763, 0.7864, 0.773], ["O", 0.758, 0.9769, 0.2215], ["O", 0.7944, 0.9026, 0.4348], ["O", 0.5462, 0.7836, 0.4715], ["O", 0.0645, 0.3613, 0.5979], ["O", 0.2386, 0.0457, 0.781], ["O", 0.361, 0.2117, 0.2972], ["O", 0.9779, 0.0611, 0.8127], ["O", 0.4421, 0.6499, 0.3591], ["N", 0.0687, 0.0835, 0.7028], ["P", 0.2939, 0.5214, 0.7107], ["P", 0.7409, 0.8764, 0.2616], ["N", 0.4439, 0.5438, 0.7012], ["O", 0.9664, 0.8938, 0.3848], ["P", 0.5377, 0.4892, 0.7242], ["O", 0.0037, 0.8665, 0.845], ["O", 0.9611, 0.0209, 0.9025], ["P", 0.2193, 0.1981, 0.3166], ["O", 0.6975, 0.6339, 0.3705], ["O", 0.9328, 0.4978, 0.56], ["O", 0.9419, 0.6987, 0.6102], ["P", 0.1646, 0.5933, 0.2806], ["O", 0.7659, 0.8273, 0.5196], ["P", 0.0999, 0.3182, 0.2472], ["O", 0.4002, 0.0738, 0.8513], ["O", 0.205, 0.8435, 0.5823], ["P", 0.0855, 0.9083, 0.3498], ["P", 0.8747, 0.7796, 0.5165], ["O", 0.9989, 0.7797, 0.3162], ["O", 0.0824, 0.9521, 0.6288], ["O", 0.1394, 0.312, 0.8088], ["P", 0.4855, 0.4408, 0.8279], ["O", 0.3904, 0.2809, 0.8097], ["O", 0.8392, 0.33, 0.8839], ["P", 0.8559, 0.5619, 0.5781], ["O", 0.7852, 0.5464, 0.3031], ["O", 0.7327, 0.8658, 0.7143], ["O", 0.7282, 0.7331, 0.2363], ["O", 0.4606, 0.3676, 0.6132], ["P", 0.0738, 0.2577, 0.5562], ["O", 0.4606, 0.5566, 0.2164], ["P", 0.342, 0.6947, 0.3708], ["P", 0.5076, 0.2313, 0.3161], ["O", 0.1126, 0.0313, 0.3161], ["P", 0.3182, 0.1263, 0.8281], ["P", 0.9673, 0.4199, 0.9106], ["O", 0.5708, 0.7763, 0.2722], ["O", 0.2329, 0.7866, 0.8862], ["N", 0.6767, 0.3, 0.7866], ["O", 0.5719, 0.2178, 0.616], ["O", 0.2366, 0.6606, 0.2375], ["O", 0.9459, 0.204, 0.6647], ["O", 0.3688, 0.4826, 0.841], ["O", 0.5794, 0.464, 0.8663], ["P", 0.9385, 0.614, 0.3244], ["O", 0.5588, 0.5373, 0.292], ["P", 0.6937, 0.88, 0.4783], ["O", 0.3398, 0.8825, 0.7596], ["P", 0.9374, 0.3213, 0.6314], ["O", 0.1834, 0.3455, 0.7081], ["O", 0.5203, 0.3518, 0.7138], ["O", 0.4668, 0.1167, 0.356], ["P", 0.6826, 0.1348, 0.4947], ["P", 0.0652, 0.9542, 0.6833], ["O", 0.0064, 0.8742, 0.547], ["O", 0.0103, 0.5765, 0.2835], ["O", 0.611, 0.1077, 0.5453], ["O", 0.8224, 0.2774, 0.4985], ["P", 0.3487, 0.4188, 0.6026], ["O", 0.9294, 0.8098, 0.6945], ["O", 0.9205, 0.7864, 0.4653], ["P", 0.0407, 0.2091, 0.7053], ["N", 0.6844, 0.2102, 0.7739], ["O", 0.5854, 0.104, 0.4566], ["O", 0.0199, 0.4843, 0.4627], ["O", 0.5476, 0.5213, 0.781], ["O", 0.2367, 0.5938, 0.6842], ["P", 0.974, 0.3218, 0.4704], ["O", 0.1651, 0.2323, 0.2703], ["O", 0.1762, 0.5429, 0.8448], ["N", 0.2129, 0.9208, 0.3763], ["N", 0.5622, 0.424, 0.4473], ["P", 0.9511, 0.9321, 0.4358], ["P", 0.9456, 0.7516, 0.8052], ["O", 0.33, 0.9328, 0.2948], ["P", 0.5737, 0.3406, 0.5877], ["P", 0.6336, 0.1091, 0.601], ["O", 0.225, 0.6579, 0.3289], ["O", 0.2419, 0.3014, 0.5686], ["H", 0.297, 0.4584, 0.2101], ["H", 0.8335, 0.0788, 0.2273], ["H", 0.2311, 0.925, 0.2414], ["H", 0.1777, 0.8309, 0.199], ["H", 0.9328, 0.5864, 0.8721], ["H", 0.0882, 0.6753, 0.8991], ["H", 0.2928, 0.8875, 0.8824], ["H", 0.2625, 0.7401, 0.8639]]}, "structure_after_r2scan": {"lattice_angstrom": [[10.97, 0.0, 0.0], [-5.485, 9.5, 0.0], [0.0, 0.0, 28.563]], "sites_fractional": [["W", 0.1757, 0.7324, 0.0583], ["S", 0.8434, 0.3987, 0.0029], ["S", 0.8425, 0.3984, 0.1129], ["W", 0.3423, 0.0655, 0.0579], ["S", 0.0097, 0.7342, 0.0034], ["S", 0.0084, 0.732, 0.1131], ["W", 0.1759, 0.2323, 0.0577], ["S", 0.8421, 0.8982, 0.0034], ["S", 0.8422, 0.899, 0.1131], ["W", 0.3423, 0.5652, 0.0579], ["S", 0.0084, 0.2315, 0.0029], ["S", 0.0085, 0.2313, 0.1127], ["W", 0.5089, 0.8984, 0.058], ["S", 0.1759, 0.5663, 0.0031], ["S", 0.1758, 0.5656, 0.1131], ["W", 0.5099, 0.3988, 0.0574], ["S", 0.1756, 0.0654, 0.0028], ["S", 0.1765, 0.0668, 0.1131], ["W", 0.6757, 0.7319, 0.0582], ["S", 0.3427, 0.399, 0.0026], ["S", 0.3436, 0.3984, 0.1121], ["W", 0.8417, 0.0651, 0.0579], ["S", 0.5092, 0.7318, 0.0031], ["S", 0.5087, 0.7317, 0.1131], ["W", 0.6759, 0.2319, 0.0577], ["S", 0.3421, 0.8984, 0.0031], ["S", 0.3426, 0.8991, 0.1131], ["W", 0.8425, 0.5653, 0.0579], ["S", 0.5086, 0.2315, 0.0026], ["S", 0.5095, 0.2323, 0.1127], ["W", 0.0096, 0.9001, 0.0583], ["S", 0.6763, 0.5662, 0.0027], ["S", 0.6757, 0.5648, 0.1128], ["W", 0.0095, 0.3987, 0.0581], ["S", 0.6752, 0.0645, 0.0027], ["S", 0.6755, 0.0657, 0.1129], ["P", 0.7821, 0.7639, 0.7259], ["O", 0.8113, 0.6284, 0.5346], ["P", 0.0078, 0.0192, 0.8594], ["O", 0.5849, 0.3237, 0.5354], ["P", 0.9537, 0.2008, 0.803], ["O", 0.1567, 0.8881, 0.222], ["P", 0.2255, 0.4713, 0.8178], ["P", 0.6602, 0.5087, 0.3355], ["O", 0.9633, 0.5705, 0.3732], ["N", 0.0957, 0.3359, 0.5032], ["O", 0.0116, 0.12, 0.5618], ["O", 0.7112, 0.4757, 0.6059], ["P", 0.0704, 0.8335, 0.5938], ["N", 0.5814, 0.5221, 0.4665], ["O", 0.0768, 0.0603, 0.4504], ["O", 0.6997, 0.6023, 0.7183], ["O", 0.5787, 0.3481, 0.3503], ["O", 0.8336, 0.7841, 0.7793], ["O", 0.1819, 0.9179, 0.7096], ["P", 0.365, 0.9307, 0.3439], ["O", 0.1749, 0.1046, 0.8628], ["O", 0.6221, 0.2248, 0.2814], ["P", 0.2111, 0.8938, 0.7631], ["O", 0.1365, 0.4124, 0.2873], ["N", 0.2396, 0.6084, 0.4154], ["O", 0.9339, 0.4077, 0.6563], ["O", 0.2694, 0.5334, 0.7683], ["O", 0.42, 0.8417, 0.3709], ["O", 0.83, 0.896, 0.3071], ["P", 0.5668, 0.609, 0.2541], ["O", 0.1919, 0.372, 0.2042], ["O", 0.9527, 0.2676, 0.4229], ["O", 0.7636, 0.0321, 0.4886], ["O", 0.9501, 0.199, 0.7457], ["O", 0.8229, 0.2062, 0.5965], ["O", 0.8581, 0.603, 0.8292], ["O", 0.9634, 0.1945, 0.2419], ["O", 0.9531, 0.5539, 0.9068], ["P", 0.1358, 0.6383, 0.443], ["O", 0.2467, 0.2535, 0.3591], ["O", 0.0569, 0.7798, 0.7792], ["O", 0.7589, 0.948, 0.2265], ["O", 0.8101, 0.8951, 0.4298], ["O", 0.5587, 0.7879, 0.4627], ["O", 0.08, 0.3644, 0.5933], ["O", 0.2305, 0.033, 0.787], ["O", 0.3782, 0.1861, 0.2982], ["O", 0.9722, 0.0589, 0.8101], ["O", 0.4427, 0.622, 0.3623], ["N", 0.0656, 0.0701, 0.7083], ["P", 0.2926, 0.5121, 0.7122], ["P", 0.7411, 0.8459, 0.2659], ["N", 0.4478, 0.5451, 0.7085], ["O", 0.9804, 0.8726, 0.3836], ["P", 0.5347, 0.4821, 0.7299], ["O", 0.9766, 0.8625, 0.85], ["O", 0.9407, 0.0386, 0.8999], ["P", 0.2402, 0.1835, 0.3157], ["O", 0.7011, 0.6095, 0.3731], ["O", 0.9273, 0.4889, 0.5608], ["O", 0.9387, 0.6902, 0.611], ["P", 0.1711, 0.5714, 0.2811], ["O", 0.7694, 0.826, 0.5148], ["P", 0.1116, 0.2972, 0.2487], ["O", 0.3907, 0.0741, 0.8594], ["O", 0.2014, 0.841, 0.5824], ["P", 0.0964, 0.8929, 0.3464], ["P", 0.8795, 0.7798, 0.5167], ["O", 0.0083, 0.7634, 0.3133], ["O", 0.0798, 0.94, 0.6339], ["O", 0.1251, 0.3077, 0.8107], ["P", 0.4714, 0.4286, 0.8327], ["O", 0.3727, 0.2706, 0.8135], ["O", 0.8179, 0.2875, 0.8879], ["P", 0.8505, 0.554, 0.5781], ["O", 0.7919, 0.5279, 0.3046], ["O", 0.728, 0.8558, 0.714], ["O", 0.7293, 0.7033, 0.2403], ["O", 0.4485, 0.3117, 0.6126], ["P", 0.1052, 0.2697, 0.5504], ["O", 0.4615, 0.5265, 0.219], ["P", 0.3439, 0.6697, 0.3723], ["P", 0.5253, 0.2102, 0.3181], ["O", 0.1227, 0.0181, 0.3136], ["P", 0.3052, 0.1178, 0.8341], ["P", 0.939, 0.3804, 0.9174], ["O", 0.5706, 0.7454, 0.2755], ["O", 0.1809, 0.7758, 0.8764], ["N", 0.6449, 0.2696, 0.7937], ["O", 0.6015, 0.2122, 0.613], ["O", 0.2448, 0.6398, 0.2386], ["O", 0.9727, 0.1975, 0.6593], ["O", 0.357, 0.4755, 0.8423], ["O", 0.5545, 0.4448, 0.8737], ["P", 0.9472, 0.5989, 0.3244], ["O", 0.5591, 0.5067, 0.2949], ["P", 0.7062, 0.8805, 0.4712], ["O", 0.3188, 0.8572, 0.7689], ["P", 0.9528, 0.3117, 0.6262], ["O", 0.1929, 0.3351, 0.7113], ["O", 0.5129, 0.3431, 0.7193], ["O", 0.4829, 0.0925, 0.3567], ["P", 0.6941, 0.1345, 0.4916], ["P", 0.0623, 0.9412, 0.6882], ["O", 0.9988, 0.8733, 0.5516], ["O", 0.0163, 0.554, 0.2848], ["O", 0.6242, 0.0899, 0.542], ["O", 0.8315, 0.277, 0.4982], ["P", 0.3783, 0.4237, 0.6007], ["O", 0.9249, 0.7976, 0.6986], ["O", 0.9418, 0.7934, 0.4674], ["P", 0.0489, 0.203, 0.7049], ["N", 0.6811, 0.2086, 0.7738], ["O", 0.5952, 0.1103, 0.4545], ["O", 0.0215, 0.4985, 0.4677], ["O", 0.5468, 0.5107, 0.7874], ["O", 0.2338, 0.5806, 0.6845], ["P", 0.9839, 0.3334, 0.469], ["O", 0.2034, 0.2336, 0.2691], ["O", 0.1673, 0.5389, 0.8468], ["N", 0.225, 0.9035, 0.3715], ["N", 0.5052, 0.4235, 0.4497], ["P", 0.9678, 0.9279, 0.4325], ["P", 0.9265, 0.7455, 0.8114], ["O", 0.3552, 0.913, 0.293], ["P", 0.5754, 0.3234, 0.5862], ["P", 0.652, 0.0996, 0.598], ["O", 0.2304, 0.6355, 0.3297], ["O", 0.2649, 0.3204, 0.5588], ["H", 0.2953, 0.4346, 0.2086], ["H", 0.8401, 0.0472, 0.2319], ["H", 0.2381, 0.9013, 0.2394], ["H", 0.131, 0.8037, 0.2045], ["H", 0.8968, 0.5511, 0.8789], ["H", 0.0491, 0.6404, 0.9019], ["H", 0.2602, 0.8626, 0.8874], ["H", 0.22, 0.7211, 0.8628]]}, "definitions": "The barrier for holes is the channel's valence edge less the insulator's, and that for electrons is the insulator's conduction edge less the channel's. By our own rule, the glass's valence edge passes over one filled level for every 20 anions, which in oxides usually puts it 0.2 to 0.7 eV under the highest, and with nitrogen can put it further. Its conduction edge passes over up to as many empty levels that are spread over fewer than ten atoms.", "notes_on_the_results": {"why_null": "Most of this design's stacks have no gap, so charge can cross their interfaces and pin the line-up. The mean barriers are left null, as are those of each stack with no gap."}, "run_times": ["r²SCAN and HSE06 on the channel in our DFT code, 2 runs (3 to 12 atoms): 22 to 28 s each on 16 vCPUs (AMD EPYC, Intel Xeon).", "melt, quench and vibrations of the glass with PET-MAD, 6 runs (115 atoms): 1,892 to 2,780 s each on 4 vCPUs (AMD EPYC).", "r²SCAN relaxation of the glass in our DFT code, 4 runs (115 atoms): 360 to 850 s each on 16 vCPUs (AMD EPYC, Intel Xeon).", "levels of the glass in our DFT code, once with HSE06 and twice with dielectric-dependent PBE0, 4 runs (115 atoms): 270 to 405 s each on 16 vCPUs (AMD EPYC).", "r²SCAN relaxation of the glass in our DFT code, with no result, 2 runs: 661 to 1,967 s each on 16 vCPUs (AMD EPYC).", "melt and quench of the film with PET-MAD, 16 runs (137 atoms): 954 to 2,561 s each on 4 vCPUs (AMD EPYC, Intel Xeon).", "relaxation of the sheet on the film with PET-MAD and D3, 16 runs (173 atoms): 258 to 877 s each on 4 vCPUs (AMD EPYC, Intel Xeon).", "r²SCAN+rVV10 relaxation of the stack in our DFT code, 16 runs (173 atoms): 67 to 237 s each on 16 vCPUs (AMD EPYC, Intel Xeon)."]}